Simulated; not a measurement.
{"formula": "Ag2GeS3", "space_group": "Cmc2_1", "property": "relaxed structure and ground state", "method": {"name": "PBE+D3", "program": "dft", "in_general": "The crystal is relaxed with density functional theory in a plane-wave PAW code, using PBE+D3, with spin. That is PBE, a GGA functional, with the D3(BJ) correction for dispersion forces. DFT starts from a learned potential's guess (PET-MAD or PET-OMat) where that lies near the starting structure, and from the starting structure too where the guess goes far. A few collinear magnetic orders are tried wherever a moment survives, and the relaxation keeps the starting symmetry unless such an order lowers it. All this is at 0 K, for perfectly ordered crystals, without zero-point energy, spin–orbit coupling or a Hubbard U."}, "values": {"volume_Å3_per_atom": 21.93, "density_g_per_cm3": 4.85, "formation_energy_eV_per_atom": -0.216, "band_gap_eV": 0.47, "least_direct_gap_eV": 0.65, "magnetic_order": "none"}, "structure": {"cell": {"a": 11.691, "b": 6.968, "c": 6.46}, "sites": [["Ag", "8b", 0.154, 0.15, 0], ["Ge", "4a", 0, 0.3392, 0.4677], ["S", "4a", 0, 0.356, 0.8316], ["S", "8b", 0.1591, 0.1919, 0.3842]], "relaxed_in": "PBE+D3", "starting_structure": "a calculated one from the Materials Project", "before_relaxation": {"space_group": "Cmc2_1", "cell": {"a": 11.824, "b": 7.03, "c": 6.446}, "sites": [["Ag", "8b", 0.1554, 0.1498, 0], ["Ge", "4a", 0, 0.3392, 0.4721], ["S", "4a", 0, 0.3598, 0.8358], ["S", "8b", 0.1563, 0.1938, 0.3896]]}}, "notes_on_the_results": {"notes": ["Relaxed Ag₂GeS₃: space group Cmc2_1, 12 atoms in the primitive cell, 21.93 Å³ per atom, 4.85 g/cm³", "Neighbours: Ag has 4 S (2 at 2.50, 1 at 2.55 and 1 at 2.56 Å) [AgS₄ tetrahedron, angles 103 to 115°]. Ge has 4 S (2 at 2.19, 1 at 2.30 and 1 at 2.35 Å) [GeS₄ tetrahedron, angles 106 to 116°]. S1 has 2 Ge at 2.30 and 2.35 Å and 2 Ag at 2.55 Å. S2 has 1 Ge at 2.19 Å and 3 Ag (2 at 2.50 and 1 at 2.56 Å). The shortest Ag–Ag distance is 3.60 Å, Ag–Ge 3.76 Å and Ge–Ge 3.93 Å.", "Formation energy: −0.216 eV per atom, from fcc Ag (space group Fm-3m), Ge (space group Fd-3m) and orthorhombic S₈ (space group Fddd).", "Magnetism: no moments survive from a start with parallel spins.", "Band gap (PBE+D3): 0.47 eV, indirect, from a point near k = (1, 0.22, 0) to Γ. The least direct gap is 0.65 eV, at Γ. Here k is in the reciprocal axes of the conventional cell."]}, "run_times": {"this_calculation": ["PBE+D3 single point, 3 runs (12 atoms): from 21 s (192 k-points) to 27 s (36 k-points, spin-polarised) on 4 vCPUs (Intel Xeon), summing to 74 s.", "PBE+D3 relaxation (12 atoms, 72 k-points, 7 steps): 29 s on 4 vCPUs (Intel Xeon).", "PBE+D3 single point with band energies, 2 runs (12 atoms, 96 k-points): 15 s (bands at 11 k-points) and 44 s (bands at 96 k-points) on 4 vCPUs (Intel Xeon).", "s-dftd3, D3 dispersion energies at several volumes (12 atoms): 1 s on 4 vCPUs (AMD EPYC).", "Together these used 11 vCPU-minutes."]}}